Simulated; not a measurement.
{"film": "amorphous InGaZnO₄ of low density (4.75 g/cm³)", "defect": "one added H", "method": "Plane-wave PAW DFT in VASP 6.6.1, with the potentials In_d, Ga_d_GW, Zn, O and H, at 450 eV, in a periodic amorphous cell of about 72 metal atoms, made self-consistent at the one k-point (¼, ¼, ¼). Each run begins with a rough one in PBEsol, which in a charged cell gives a BRMIX warning, as it starts from neutral atoms. Every run is a single point at a structure that r²SCAN relaxed in our DFT code, in a cell that a learned potential had quenched. A defect's structure is a minimum from a search about one site. It needn't be the lowest there, nor its charge the stable one. The cell has one defect for about 100 O, and a uniform background cancels any charge. Its O are matched to the perfect film's by the least movement, which also names any vacant site, and a distance from the defect is from the nearest of that site and its H. r²SCAN and LAK are meta-GGAs, and HSE06 is a screened hybrid. A shift is a core electron's binding energy, as XPS sees it, less its element's mean in the perfect cell. An initial-state shift has no hole, and is that of the depth of r²SCAN's 1s level, for the metals too. A shift with the hole comes from the cost in total energy of taking an electron from one atom's O 1s, In 3d, Ga 2p or Zn 2p shell and out of the cell, while the valence electrons relax, without spin, and the atoms and the other core electrons are held. That cost less the 1s level's depth is set against its mean over eight O, or two atoms of that metal, drawn at random from the perfect cell, and the difference is added to the initial-state shift. A defect's cell is aligned with the perfect one on the levels of the half of the atoms that lie furthest from the defect. The atoms described are any hydroxyl's O, the nearest metal to any H on metal and, where electrons are trapped, the nearby metal or pair of metals whose spheres gain most s electrons in r²SCAN. Beside an H, those must also match the metals that hold the electrons in our DFT code. If that leaves no O or no metal, the most changed one is added, which is that within 4 Å whose 1s level the defect moves most, up or down. In, Ga and Zn count as bonded to O within 2.65, 2.35 and 2.5 Å, and to H within 2.45, 2.2 and 2.25, and H to O within 1.3.", "film's_making": "The film is modelled by 8 cubic, periodic and stoichiometric cells of 168 atoms, with no surface and no hydrogen of their own. A learned potential cooled each from a melt, at 10 K/ps from 1,900 to 700 K, in a swollen box that it then released, which left it less dense, with wider voids. r²SCAN relaxed the cells to zero pressure, though a cube keeps a shear stress of about 1 GPa, and aged them: it put a vacancy (neutral, and +2) or a proton at each O, or a hydride beside each metal atom, relaxed, undid that and relaxed again, and kept any form that was over 0.04 eV lower with no O–O or metal–metal bond. A wider search can still find lower ones. A sputtered or ALD film isn't made so, and its structure may differ.", "known_errors": "An initial-state shift can have the wrong sign beside a defect: in our first 450 or so defects, r²SCAN's hole added 0.4 to 1.0 eV at a hydroxyl, and took 0.3 to 1.0 eV from a metal with trapped electrons, 0.2 ± 0.1 from a hydride's metal and 0.1 ± 0.2 from an O beside a vacancy. Beside a charged defect that was alone, with no free carriers, the shifts would be roughly 0.2 eV higher for each positive charge and lower for each negative one, which can be 100% of them, and that isn't added. The few drawn atoms leave the zero of the shifts with a hole unsure by about 0.04 eV, or 8% of a shift of 0.5 eV. In five defects' cells, a cutoff of 600 eV or four k-points moved r²SCAN's shifts by at most 0.01 eV, or 2% of their mean size. Between gases, such shifts were within about 5% of those of PySCF with all electrons, though each metal had only two or three gases. No larger cell was tried, and no second code has repeated a film.", "lab_check": "Against hydroxyls' measured O 1s shifts in eight crystalline hydroxides and oxyhydroxides, r²SCAN's were 14% (0.16 eV) off on average, mostly too small, which passes our bar of 25%. LAK's and HSE06's were 12% off. In amorphous InGaZnO₄, ZnGa₂O₄ and ZnAl₂O₄, seven separations of O 1s from a metal's line, less the same in that metal's own oxide, were 92% (0.23 eV) off in r²SCAN, which misses that bar, though the sources themselves scatter by 0.1 to 0.3 eV. The shifts of metal–metal bonds in GaSe and InSe had the right sign and were 33% too small, but are too few for a test. No shift at a vacancy or a hydride was checked.", "series": "XPS shifts: added H atoms in amorphous InGaZnO₄ of low density (4.75 g/cm³)", "cell": {"name": "cell 7, site 124", "atoms_with_no_defect": "In24 Ga24 Zn24 O96", "side_Å": 13.74, "film's_density_g/cm³": 4.75}, "charge": "−1", "hydrogen_is": "H on metal", "atoms_within_4_Å_of_the_defect_or_described_below,_by_their_numbers_in_this_cell,_xyz_in_Å": "H 168: 0.00 0.00 0.00; In 12: 0.64 -1.67 -0.50; Zn 70: -0.11 0.21 1.85; In 0: -2.22 -0.20 -0.41; O 164: 1.56 -1.08 1.48; O 124: -1.07 -1.21 -1.87; O 109: -1.73 -0.73 1.66; O 72: 1.03 1.54 -1.77; O 160: -1.70 1.94 -0.43; Ga 37: -0.55 2.53 -1.71; O 144: 1.69 -1.29 -2.33; O 131: 2.59 1.69 0.73; O 113: 0.47 1.71 2.78; In 1: 0.37 0.15 -3.30; Ga 27: 2.98 0.10 1.58; Ga 25: 2.61 2.09 -1.08; O 90: -1.22 1.49 -3.10; O 137: 0.34 -3.74 -0.14; O 156: -3.71 0.81 0.70", "about_this_form": ["This form came from a search for H on metal, which usually isn't the lowest at this charge: in r²SCAN a hydroxyl beside a metal–metal bond is often lower.", "The film doesn't go back once this defect is undone, so its changes include a lasting rearrangement."], "atoms": [{"line": "O 1s of atom 156", "is": "the most changed O within 4 Å", "neighbours_(and_how_many_O_each_metal_has)": "Ga at 1.93 Å (5 O), In at 2.09 Å (5 O), In at 2.11 Å (6 O), In at 2.16 Å (6 O)", "from_the_defect_Å": 3.86, "in_the_perfect_film": "In at 2.03 Å (4 O), Ga at 2.06 Å (5 O), In at 2.10 Å (6 O), In at 2.31 Å (5 O)", "moved_from_there_Å": 0.29, "initial-state_shift_in_r²SCAN_eV": -0.7, "of_which_the_change_from_the_perfect_film_eV": -0.4, "shift_with_the_hole_eV": {"r²SCAN": -0.69, "LAK": -0.74, "HSE06": -0.68}}, {"line": "In 3d of atom 12", "is": "the nearest metal to an H on metal", "neighbours": "O at 2.13, 2.15, 2.24 and 2.26 Å; H at 1.86 Å; nearest metal Zn at 3.11 Å", "from_the_defect_Å": 1.86, "in_the_perfect_film": "O at 2.12, 2.15, 2.17, 2.21 and 2.24 Å; nearest metal Zn at 3.10 Å", "moved_from_there_Å": 0.09, "initial-state_shift_in_r²SCAN_eV": 0.8, "of_which_the_change_from_the_perfect_film_eV": 0.28, "shift_with_the_hole_eV": {"r²SCAN": 0.47, "LAK": 0.56, "HSE06": 0.48}}], "other_atoms_within_4_Å": {"columns": "the atom (and its neighbours), its distance from the defect in Å, its initial-state shift in r²SCAN, and the change in that from the perfect film, in eV", "rows": ["Zn 70 (3 O and 1 H, was 3 O) 1.87 0.22 -0.60", "In 0 (6 O and 1 H, was 6 O) 2.27 0.12 0.37", "O 164 (InGaZn2) 2.41 0.33 0.04", "O 124 (In3Ga) 2.47 0.02 0.03", "O 109 (In2Zn) 2.51 -0.70 -0.36", "O 72 (InGa2) 2.56 -0.39 -0.26", "O 160 (In2Ga) 2.62 -0.51 -0.18", "Ga 37 (4 O) 3.10 -0.76 -0.06", "O 144 (In2Zn2) 3.16 0.34 0.10", "O 131 (InGa2) 3.18 0.18 -0.03", "O 113 (InZn2) 3.30 -0.55 -0.24", "In 1 (6 O) 3.32 -0.15 0.05", "Ga 27 (4 O) 3.37 0.17 0.04", "Ga 25 (4 O) 3.52 -0.36 -0.10", "O 90 (InGa2) 3.64 -0.22 0.03", "O 137 (In2Zn2) 3.76 0.64 0.12"]}, "initial-state_shifts_in_r²SCAN_of_the_cell's_96_O": {"mean_change_from_the_perfect_film_of_the_11_within_4_Å_eV": -0.11, "greatest_eV": {"here": 0.8, "at_the_same_sites_in_the_perfect_film": 0.76}, "number_over_+0.8_eV": {"here": 1, "at_the_same_sites_in_the_perfect_film": 0}}, "rough_addition_to_the_shifts_beside_the_defect_if_it_were_alone,_with_no_background_or_free_carriers,_as_a_point_charge_in_the_film's_calculated_static_permittivity_eV": -0.31, "mean_seconds_for_one_hole_on_16_vCPUs,_with_the_last_two_starting_from_r²SCAN's_orbitals": {"the start in PBEsol": 280, "r²SCAN": 443, "LAK": 576, "HSE06": 2692}, "run_times": ["r²SCAN ground state, with core levels and field gradients, in VASP, 2 runs (168 to 169 atoms): 578 to 931 s each on 16 vCPUs (AMD EPYC).", "single points with a core hole in r²SCAN, then LAK, then HSE06, in VASP, 2 runs (169 atoms): 3,982 to 4,000 s each on 16 vCPUs (AMD EPYC).", "LAK ground state, with core levels and field gradients, in VASP (169 atoms): 629 s on 16 vCPUs (AMD EPYC).", "HSE06 ground state, with core levels and field gradients, in VASP (169 atoms): 3,184 s on 16 vCPUs (Intel Xeon)."]}